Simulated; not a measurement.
{"formula": "CaAg2GeF8", "space_group": "P2/m", "property": "relaxed structure and formation energy", "method": {"name": "r²SCAN", "program": "dft", "known_error": "On oxides and halides in our tests, it missed measured formation enthalpies by 0.07 eV per atom and volumes by 1% on average. Its competing phases and elements may have used any of our builds. Put on one zero, their energies agreed within 0.13 meV per atom in nine of ten, but about one magnetic run in fifty ended in another state."}, "notes": ["The hull is built from a list of measured and predicted phases of these elements, in the same method. Most of those were relaxed by a learned potential and then loosely by DFT, which in a few left the potential's cell as it was.", "In our tests the cohesive energies of 22 transition metals missed by 0.4 eV per atom on average, and a compound carries its elements' errors in proportion.", "A label such as F1 counts that element's sites, in the structure's order.", "The formation energy is relative to fcc Ag, fcc Ca, diamond Ge and F₂ molecules.", "Our list of phases has no other structure of this formula, so none was compared.", "r²SCAN puts Cu's and Ag's filled d levels too high, so such a compound's gap is typically 1 to 2 eV too narrow, and can close."], "structure": {"cell": {"a": 4.639, "b": 6.728, "c": 5.682, "beta": 93.51}, "sites": [["Ag", "2i", 0, 0.2645, 0], ["Ca", "1g", 0.5, 0, 0.5], ["Ge", "1h", 0.5, 0.5, 0.5], ["F", "2m", 0.119, 0, 0.2562], ["F", "2n", 0.1779, 0.5, 0.312], ["F", "4o", 0.3626, 0.3023, 0.6807]], "relaxed_in": "r²SCAN", "before_relaxation": {"source": "a calculated one from the Alexandria database", "space_group": "P2/m", "cell": {"a": 5.124, "b": 6.803, "c": 5.634, "beta": 92.31}, "sites": [["Ag", "2i", 0, 0.2606, 0], ["Ca", "1g", 0.5, 0, 0.5], ["Ge", "1h", 0.5, 0.5, 0.5], ["F", "2m", 0.1866, 0, 0.2274], ["F", "2n", 0.231, 0.5, 0.2793], ["F", "4o", 0.3407, 0.3009, 0.6656]]}}, "values": {"formation_energy_eV_per_atom": -2.521, "energy_above_hull_meV_per_atom": 81, "cohesive_energy_eV_per_atom": 4.08, "band_gap_eV": 2.17, "gap_is_direct": false, "least_direct_gap_eV": 2.2, "density_g_per_cm3": 4.51, "volume_Å3_per_atom": 14.75, "magnetic_order": "none", "dimensions_of_bonding": 3, "is_polar": false, "nearest_neighbours_Å": {"Ge–F": 1.78, "Ca–F": 2.18, "Ag–F": 2.34}, "neighbours": {"Ag": "6 F (2 at 2.34, 2 at 2.48 and 2 at 2.56 Å) and 1 Ag at 3.17 Å", "Ca": "6 F (2 at 2.18 and 4 at 2.38 Å)", "Ge": "6 F (2 at 1.78 and 4 at 1.82 Å) [GeF₆ octahedron, angles 86 to 94°]", "F1": "1 Ca at 2.18 Å and 2 Ag at 2.34 Å", "F2": "1 Ge at 1.78 Å and 2 Ag at 2.48 Å", "F3": "1 Ge at 1.82 Å, 1 Ca at 2.38 Å and 1 Ag at 2.56 Å"}, "shortest_distances_of_other_pairs_Å": {"Ca–Ge": 3.36, "Ag–Ge": 3.89, "Ag–Ca": 3.98}, "lowest_mixture_of_other_formulas": [{"formula": "Ag2GeF6", "space_group": "P2_1/c", "share_of_atoms": 0.75, "formation_energy_eV_per_atom": -2.054, "structure_is_from": "Alexandria"}, {"formula": "CaF2", "space_group": "Fm-3m", "share_of_atoms": 0.25, "formation_energy_eV_per_atom": -4.245, "structure_is_from": "the Materials Project"}], "energy_above_that_mixture_meV_per_atom": 81}, "notes_on_the_results": {"notes": ["DFT reaches this structure both by itself and after a learned potential has taken the relaxation's first steps. No distortion of lower symmetry was looked for, except any that an order of spins or orbitals brings, so the crystal may be unstable against one.", "Through its 6 F, Ag shares edges with 2 Ag, and corners with 4 Ca and 4 Ge. Through its 6 F, Ca shares edges with 2 Ge, and corners with 8 Ag. Through its 6 F, Ge shares edges with 2 Ca, and corners with 8 Ag.", "No moments survive from a start with parallel spins.", "The band gap is indirect, from the zone-boundary point k = (0.5, 0, 0) to Γ. The least direct gap lies at Γ. Here k is in the reciprocal axes of the conventional cell."]}, "run_times": {"relaxation_and_ground_state": ["The learned potential PET-MAD, first guess at the structure, which DFT may not use (12 atoms): 13 s on 4 vCPUs (AMD EPYC).", "r²SCAN single point, 2 runs (12 atoms, spin-polarised): 14 s (60 k-points) and 14 s (48 k-points) on 4 vCPUs (AMD EPYC).", "r²SCAN relaxation, 3 runs (12 atoms): from 20 s (60 k-points, 7 steps) to 23 s (36 k-points, 7 steps) on 4 vCPUs, summing to 64 s.", "r²SCAN relaxation (12 atoms, 224 k-points, 2 steps): 8 s on 16 vCPUs (AMD EPYC).", "r²SCAN single point with band energies (12 atoms, 48 k-points, bands at 129 k-points): 7 s on 16 vCPUs (AMD EPYC).", "r²SCAN single point with band energies (12 atoms, 48 k-points, bands at 36 k-points): 15 s on 4 vCPUs (AMD EPYC).", "Together these used 12 vCPU-minutes."]}}